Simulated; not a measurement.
{"material": "amorphous SiO₂", "defect": "Se in place of O", "method": "These results are calculated by density functional theory, in the hybrid HSE06 unless a key names another functional. The film is modelled by 6 periodic cells, with no surface, which were chosen from 12 for a low energy, a wide gap and few dangling bonds. First the learned potential PET-MAD-S 1.6 quenched them from the melt at about 80 K/ps, with springs to keep hot anions from pairing. r²SCAN then aged each by keeping whichever of over 100 local disturbances lowered it, and r²SCAN+rVV10 relaxed it to zero stress. Plain r²SCAN then relaxed its atoms once more. Each site is a random O atom of a cell. The film only relaxes about the defect, and isn't melted or annealed with it, so an impurity that was there during growth may be bonded otherwise. Our plane-wave PAW DFT code relaxed each charge at fixed volume and spin, first in r²SCAN (500 eV) from distorted starts and from the neighbouring charges' structures, and then in HSE06 (450 eV) from the best of those, at the k-point (¼, ¼, ¼), with Γ too for the band edges. Spin–orbit coupling and zero-point motion are left out. Charged cells have Kumagai and Oba's correction, and vertical levels that of Gake et al., both in our own code, with the film's dielectric constants from perturbation theory in r²SCAN, at Γ in one to three of its cells.", "known_error": "In our tests, mostly on vacancies, H and main-group guests in oxides and nitrides, a site's thermodynamic level in HSE06 moved by 0.05 eV in VASP at the same structures (root mean square), by 0.2 in a cell four times as large, and by 0.2 with 60% more starts, which moved a mean of six sites by 0.1. Most hardly moved, and a few by 1 eV or more. Those starts moved HSE06's vertical levels by 0.4 eV, and formation energies in both HSE06 and r²SCAN by 0.2, apart from two sites in Si₃N₄. Where we compared them, HSE06's gaps of such cells lay from about 1.5 eV under measured ones (SiO₂ and AlN) to about 1 over (Nb₂O₅), so whether a level near an edge is in a real film's gap isn't settled.", "check_against_measurements": "In HSE06, eleven vertical levels in amorphous oxides were 0.9 eV from measured absorption, photoemission and detrapping energies (root mean square), which misses our bar of 0.6, though an absorption also has the attraction that these leave out. The error in a change was 1.2 eV, against 2.1 for predicting none. HSE06's thermodynamic levels in two silicate glasses failed against redox potentials in melts: under 80% of pairs were in order, and changes were worse than predicting none. A melt compensates each charge and these cells don't, and the errors follow the defect's charge, by about 1 eV for each unit.", "warnings": ["Some of these results are doubtful; see the notes after them."], "definitions": "A level is the Fermi level at which two relaxed charges are equal in energy, whatever barrier lies between them. A vertical level keeps the atoms of its first charge, and has no attraction between electron and hole. Each method's edges are its own highest filled and lowest empty levels of the same cell with nothing added. They can be tail states, and they and the film's own traps can lie on the miscoordinated atoms that a fast quench leaves. U is the level at which a charge gains an electron less that at which it loses one. It is given only at sites where every carrier is on or beside the defect, so its mean needn't be the difference of the mean levels. A carrier counts as spread if under about half of it lies in a sphere of 15 atoms' volume. So small a cell can't hold a shallow, hydrogen-like state. A state with no unpaired electron is spin-restricted. Each method has its own state of each charge, which is the lowest that it found, except that one with a spread carrier has to be 0.7 eV lower to count, and one with a carrier trapped elsewhere 0.5 eV. Charges that weren't tried can be lower, as the film itself can trap further carriers. A bond is any contact within 0.45 Å of the covalent radii's sum that no third atom bridges at over 80°. Formation energies have the Fermi level at the method's own valence edge, and exchange atoms with trigonal Se and O₂ molecules. They leave out what the glass itself gained, where undoing the defect shows a gain. An atom's spin or share is that in its Voronoi cell.", "charges_tried": ["+2", "+1", "0", "−1"], "site": "6 of 6", "place_angstrom": [2.49, 10.02, 9.41], "bonds_of_the_O_that_was_there_in_r2scan": "Si at 1.62, Si at 1.62 Å", "the_host_cells_atoms_by_number_of_bonds_in_r2scan": {"O": {"2": 72}, "Si": {"4": 36}}, "structure_before_relaxing_made_from_the_r2scan_host": {"lattice_angstrom": [[11.895, -0.315, -0.535], [-0.315, 11.763, -0.245], [-0.535, -0.245, 11.568]], "positions_angstrom": {"O1": [7.01, 2.31, 7.44], "O2": [3.79, 7.68, 5.48], "O3": [6.27, 6.72, 5.61], "O4": [5.13, 6.77, 0.76], "O5": [3.93, 9.84, 2.13], "O6": [6.2, 2.15, 0.77], "O7": [4.77, 0.91, 2.58], "O8": [8.99, 0.63, 6.83], "O9": [10.83, 5.07, 5.82], "O10": [11.4, 1.51, 8.77], "O11": [4.18, 3.23, 3.4], "O12": [0.66, 2.2, 5.0], "O13": [10.05, 10.08, 6.47], "O14": [0.04, 6.63, 8.41], "O15": [2.13, 10.5, 0.28], "O16": [8.41, 5.44, 6.81], "O17": [2.08, 1.24, 6.97], "O18": [3.14, 10.77, 6.29], "O19": [2.69, 3.73, 0.5], "O20": [10.22, 3.77, 8.01], "O21": [8.09, 3.7, -0.16], "O22": [11.34, 9.87, 0.41], "O23": [8.19, 1.07, -0.55], "O24": [7.39, 6.51, 1.95], "O25": [7.14, 1.1, 5.07], "O26": [2.71, 5.65, 10.67], "O27": [1.07, 5.8, 0.58], "O28": [11.13, 7.71, 5.82], "O29": [10.66, 0.18, 4.89], "O30": [2.34, 1.82, 2.39], "O31": [4.39, 5.68, 4.0], "O32": [10.57, 6.44, 10.13], "O33": [2.72, 7.92, 7.86], "O34": [10.15, 0.17, 10.63], "O35": [3.76, 1.35, 0.21], "O36": [8.92, 3.07, 5.81], "O37": [5.31, 3.92, 5.64], "O38": [3.78, 5.61, 7.1], "O39": [8.96, 4.37, 2.26], "O40": [5.44, 11.28, 0.52], "O41": [9.53, -0.34, 1.28], "O42": [0.64, 4.11, 9.96], "O43": [2.88, 8.02, 0.55], "O44": [6.59, 4.36, 3.34], "O45": [10.07, 8.13, 8.19], "O46": [5.7, 10.63, 5.77], "O47": [10.46, 4.79, 0.2], "O48": [4.04, 7.93, 10.1], "O49": [5.84, 2.22, 9.77], "O50": [0.55, 3.34, 7.46], "O51": [8.44, 6.0, 4.28], "O52": [2.68, 3.6, 5.96], "O53": [6.37, 9.0, 1.28], "O54": [4.45, 3.1, 7.88], "O55": [3.46, 1.0, 4.77], "O56": [0.42, 8.62, 10.13], "O57": [10.0, 2.28, 0.91], "O58": [5.52, 7.82, 3.32], "O59": [1.1, 1.72, 0.12], "O60": [11.25, 7.17, 1.14], "O61": [8.12, 10.59, 4.76], "O62": [6.15, 10.86, 3.13], "O63": [8.51, 7.96, 6.07], "O64": [1.36, 9.08, 2.39], "O65": [5.13, 0.51, 7.88], "O66": [4.7, 9.65, 8.07], "O67": [0.16, 11.23, 9.79], "O68": [-0.16, 0.5, 3.05], "O69": [0.94, 11.39, 4.85], "O70": [10.65, 9.41, 2.6], "O71": [1.41, 6.48, 6.14], "Si72": [6.69, 2.12, 11.11], "Si73": [2.58, 0.16, 5.86], "Si74": [11.22, 7.31, 8.96], "Si75": [-0.22, 8.99, 2.05], "Si76": [2.59, 9.38, 1.37], "Si77": [11.45, 6.03, 0.0], "Si78": [4.05, 4.07, 6.67], "Si79": [5.48, 10.26, 1.8], "Si80": [9.93, 8.48, 6.62], "Si81": [5.12, 0.99, 1.01], "Si82": [1.14, 10.05, 10.3], "Si83": [6.65, 11.24, 4.6], "Si84": [9.39, 3.79, 0.82], "Si85": [8.01, 1.81, 6.27], "Si86": [10.57, 10.74, 1.59], "Si87": [7.88, 6.53, 5.71], "Si88": [9.61, 0.86, 0.18], "Si89": [4.62, 10.83, 6.95], "Si90": [1.51, 4.69, 11.2], "Si91": [9.32, 11.23, 5.64], "Si92": [5.01, 7.03, 4.63], "Si93": [6.11, 7.49, 1.82], "Si94": [2.91, 6.91, 6.63], "Si95": [7.85, 5.31, 2.94], "Si96": [2.47, 2.16, 0.8], "Si97": [-0.25, 3.35, 8.85], "Si98": [0.13, 0.71, 4.62], "Si99": [1.46, 2.62, 6.36], "Si100": [9.59, 4.33, 6.61], "Si101": [5.17, 4.27, 4.07], "Si102": [5.61, 2.02, 8.21], "Si103": [-0.3, 0.79, 10.53], "Si104": [3.52, 8.88, 8.88], "Si105": [3.64, 1.73, 3.36], "Si106": [3.45, 6.96, 11.27], "Si107": [-0.07, 6.61, 6.78], "Se108": [2.49, 10.02, 9.41]}}, "gap_in_hse06_ev": 7.48, "gap_in_r2scan_ev": 6.37, "levels": [{"charges": "+2/+1", "above_valence_edge_in_hse06_ev": 1.31, "below_conduction_edge_in_hse06_ev": 6.18, "above_valence_edge_in_r2scan_ev": 0.41}, {"charges": "+1/0", "above_valence_edge_in_hse06_ev": 2.16, "below_conduction_edge_in_hse06_ev": 5.33, "above_valence_edge_in_r2scan_ev": 1.29}, {"charges": "0/−1", "above_valence_edge_in_hse06_ev": 7.65, "below_conduction_edge_in_hse06_ev": -0.17, "above_valence_edge_in_r2scan_ev": 6.67, "notes_on_hse06": ["Here it lies above the conduction edge, so charge −1 is at best metastable."]}], "vertical_levels": [{"from_charge": "+2", "to_charge": "+1", "above_valence_edge_in_hse06_ev": 4.11, "below_conduction_edge_in_hse06_ev": 3.37}, {"from_charge": "+1", "to_charge": "+2", "above_valence_edge_in_hse06_ev": 0.11, "below_conduction_edge_in_hse06_ev": 7.37}, {"from_charge": "+1", "to_charge": "0", "above_valence_edge_in_hse06_ev": 4.38, "below_conduction_edge_in_hse06_ev": 3.1}, {"from_charge": "0", "to_charge": "+1", "above_valence_edge_in_hse06_ev": 1.0, "below_conduction_edge_in_hse06_ev": 6.48}, {"from_charge": "−1", "to_charge": "0", "above_valence_edge_in_hse06_ev": 5.33, "below_conduction_edge_in_hse06_ev": 2.16}], "u_by_charge_in_hse06_ev": {"+1": 0.85, "0": 5.5}, "states_in_hse06": [{"charge": "+2", "unpaired_electrons": 0, "carriers": "on or beside the defect", "lowest_of_the_charges_tried_at_fermi_levels": "below 1.31 eV", "formation_energy_in_r2scan_ev": 2.89, "correction_included_in_hse06_ev": 1.88, "bonds_of_the_added_Se": "O at 1.99, Si at 2.30 Å", "new_bonds_between_anions": ["O15–Se108 at 1.99 Å"], "other_minima": [{"uncorrected_energy_over_this_in_hse06_ev": 0.07, "unpaired_electrons": 2}], "unpaired_electrons_tried_in_either_method": [0, 2], "starts": {"HSE06": 2, "r²SCAN": 16}, "largest_force_ev_per_angstrom": 0.046, "relaxed_positions_of_atoms_that_moved_over_0.15_angstrom": {"O2": [3.68, 7.74, 5.56], "O5": [3.91, 10.08, 1.83], "O6": [6.65, 2.31, 0.79], "O7": [5.09, 1.25, 2.66], "O10": [11.25, 1.53, 8.83], "O11": [3.87, 3.34, 3.39], "O13": [9.87, 10.04, 6.61], "O14": [-0.11, 6.59, 8.47], "O15": [2.06, 10.34, -0.12], "O21": [8.42, 3.79, -0.31], "O22": [11.5, 9.84, 0.22], "O23": [8.47, 1.17, -0.7], "O24": [7.37, 6.66, 2.1], "O26": [2.84, 5.51, 10.62], "O27": [1.13, 5.86, 0.34], "O28": [11.0, 7.74, 5.93], "O29": [10.76, -0.06, 4.88], "O30": [2.52, 1.58, 2.16], "O31": [4.18, 5.76, 4.04], "O32": [10.27, 6.08, 10.14], "O34": [10.56, 0.61, 11.2], "O35": [4.23, 1.58, 0.21], "O37": [5.17, 3.94, 5.59], "O39": [8.79, 4.47, 2.28], "O40": [5.79, 11.49, 0.68], "O41": [9.57, -0.46, 1.17], "O42": [0.68, 4.05, 9.82], "O43": [3.03, 8.02, 0.32], "O44": [6.34, 4.47, 3.25], "O45": [9.78, 7.97, 8.25], "O46": [5.83, 10.67, 5.94], "O47": [10.75, 4.56, 0.56], "O48": [4.31, 7.66, 10.01], "O49": [5.99, 2.32, 9.76], "O50": [0.39, 3.15, 7.36], "O51": [8.28, 5.89, 4.38], "O56": [-0.07, 8.42, 10.36], "O57": [9.72, 2.23, 1.35], "O58": [5.33, 7.88, 3.34], "O59": [1.71, 1.39, -0.38], "O60": [11.31, 7.1, 1.01], "O62": [5.97, 10.77, 3.28], "O63": [8.35, 7.95, 6.07], "O64": [1.46, 9.07, 2.13], "O67": [-0.51, 11.05, 9.89], "O69": [1.04, 11.29, 4.75], "O70": [10.72, 9.33, 2.36], "O71": [1.31, 6.56, 6.23], "Si72": [6.97, 2.24, 10.99], "Si74": [10.87, 7.06, 9.0], "Si75": [-0.12, 8.85, 1.95], "Si76": [2.71, 9.32, 1.14], "Si77": [11.46, 5.84, -0.03], "Si80": [9.74, 8.44, 6.69], "Si81": [5.52, 1.23, 1.12], "Si82": [-0.05, 9.91, 10.87], "Si84": [9.41, 3.79, 0.99], "Si87": [7.72, 6.49, 5.77], "Si88": [9.66, 0.97, 0.35], "Si90": [1.55, 4.62, 11.06], "Si92": [4.86, 7.08, 4.67], "Si95": [7.68, 5.35, 3.0], "Si96": [2.75, 2.09, 0.63], "Si101": [4.94, 4.34, 4.03], "Si104": [3.67, 8.7, 8.96], "Si106": [3.61, 6.79, 11.21], "Se108": [2.79, 10.56, 9.99]}}, {"charge": "+1", "unpaired_electrons": 1, "carriers": "on or beside the defect", "lowest_of_the_charges_tried_at_fermi_levels": "above 1.31 eV and below 2.16 eV", "formation_energy_in_r2scan_ev": 3.3, "correction_included_in_hse06_ev": 0.52, "bonds_of_the_added_Se": "Si at 2.27 Å", "atoms_with_most_spin": [{"atom": "Se108", "spin": 0.86}], "other_minima": [{"uncorrected_energy_over_this_in_hse06_ev": 0.11, "unpaired_electrons": 1}], "unpaired_electrons_tried_in_either_method": [1], "starts": {"HSE06": 3, "r²SCAN": 14}, "largest_force_ev_per_angstrom": 0.02, "relaxed_positions_of_atoms_that_moved_over_0.15_angstrom": {"O6": [5.75, 2.2, 0.58], "O7": [4.55, 0.82, 2.5], "O8": [9.09, 0.71, 6.68], "O11": [4.38, 3.19, 3.34], "O14": [0.0, 6.75, 8.5], "O15": [1.97, 10.46, 0.54], "O18": [3.3, 10.79, 6.28], "O21": [7.96, 3.63, 0.12], "O22": [11.44, 9.72, 0.35], "O23": [7.9, 0.99, -0.06], "O25": [7.22, 1.17, 4.94], "O27": [0.98, 5.83, 0.38], "O29": [10.8, 0.0, 4.8], "O30": [2.27, 2.04, 2.49], "O32": [10.29, 6.26, 10.07], "O34": [9.77, 0.59, 10.65], "O35": [3.38, 1.27, 0.22], "O39": [9.06, 4.56, 2.35], "O40": [5.19, 11.25, 0.45], "O41": [9.63, -0.47, 1.27], "O42": [0.72, 4.13, 9.8], "O46": [5.82, 10.69, 5.69], "O47": [10.46, 4.55, 0.19], "O49": [6.12, 2.23, 9.72], "O50": [0.47, 3.21, 7.37], "O51": [8.47, 6.16, 4.33], "O56": [0.07, 8.55, 10.48], "O57": [9.8, 2.22, 1.29], "O59": [0.8, 1.88, 0.34], "O60": [11.12, 7.0, 1.06], "O61": [8.18, 10.65, 4.62], "O64": [1.34, 8.78, 2.41], "O65": [5.32, 0.48, 7.91], "O66": [4.92, 9.56, 7.96], "O67": [-0.42, 11.22, 10.29], "O68": [0.0, 0.31, 3.0], "O69": [1.12, 11.31, 4.8], "O70": [10.65, 9.26, 2.49], "Si72": [6.53, 2.11, 11.24], "Si74": [11.02, 7.26, 9.04], "Si75": [-0.23, 8.72, 2.07], "Si77": [11.31, 5.86, -0.1], "Si81": [4.81, 0.94, 0.92], "Si82": [0.18, 10.01, 11.11], "Si84": [9.32, 3.74, 1.0], "Si85": [8.07, 1.87, 6.15], "Si88": [9.42, 0.9, 0.42], "Si89": [4.8, 10.82, 6.92], "Si95": [7.9, 5.45, 3.0], "Si96": [2.26, 2.26, 0.88], "Si98": [0.28, 0.59, 4.59], "Si103": [-0.6, 0.99, 10.72], "Si104": [3.73, 8.85, 8.83], "Se108": [2.41, 10.61, 9.37]}}, {"charge": "0", "unpaired_electrons": 0, "lowest_of_the_charges_tried_at_fermi_levels": "above 2.16 eV", "formation_energy_in_r2scan_ev": 4.59, "bonds_of_the_added_Se": "Si at 2.22, Si at 2.22 Å", "unpaired_electrons_tried_in_either_method": [0], "starts": {"HSE06": 1, "r²SCAN": 13}, "largest_force_ev_per_angstrom": 0.022, "relaxed_positions_of_atoms_that_moved_over_0.15_angstrom": {"O1": [7.08, 2.33, 7.28], "O6": [5.83, 2.2, 0.56], "O7": [4.63, 0.87, 2.5], "O8": [9.06, 0.65, 6.7], "O10": [11.25, 1.55, 8.94], "O11": [4.35, 3.23, 3.31], "O15": [1.94, 10.48, 0.46], "O18": [3.39, 10.77, 6.13], "O21": [8.0, 3.64, 0.02], "O22": [11.23, 9.7, 0.49], "O23": [7.99, 0.99, -0.11], "O25": [7.25, 1.14, 4.91], "O29": [10.88, 0.07, 4.93], "O30": [2.29, 2.0, 2.5], "O34": [9.89, 0.29, 10.8], "O35": [3.45, 1.3, 0.23], "O39": [9.03, 4.53, 2.29], "O40": [5.26, 11.27, 0.46], "O41": [9.53, -0.41, 1.51], "O46": [5.94, 10.63, 5.69], "O49": [6.14, 2.15, 9.68], "O50": [0.49, 3.12, 7.47], "O51": [8.49, 6.15, 4.27], "O55": [3.57, 1.13, 4.8], "O57": [9.88, 2.26, 1.18], "O59": [0.85, 1.85, 0.32], "O60": [11.15, 7.03, 1.21], "O61": [8.27, 10.65, 4.55], "O64": [1.32, 8.86, 2.41], "O65": [5.34, 0.45, 7.84], "O66": [4.94, 9.52, 7.91], "O67": [-0.2, 11.25, 10.1], "O68": [-0.06, 0.36, 3.05], "O69": [1.17, 11.34, 4.76], "O70": [10.68, 9.3, 2.72], "Si73": [2.75, 0.15, 5.81], "Si75": [-0.28, 8.83, 2.13], "Si81": [4.88, 0.96, 0.91], "Si82": [0.9, 10.14, 10.49], "Si83": [6.78, 11.28, 4.46], "Si85": [8.09, 1.83, 6.13], "Si86": [10.58, 10.61, 1.7], "Si88": [9.47, 0.85, 0.48], "Si89": [4.85, 10.78, 6.86], "Si96": [2.29, 2.24, 0.89], "Si98": [0.3, 0.62, 4.6], "Si102": [5.77, 1.98, 8.14], "Si103": [-0.54, 0.89, 10.74], "Si104": [3.73, 8.86, 8.81], "Se108": [2.64, 10.75, 9.25]}}, {"charge": "−1", "unpaired_electrons": 1, "carriers": "on or beside the defect", "formation_energy_in_r2scan_ev": 11.26, "correction_included_in_hse06_ev": 0.26, "bonds_of_the_added_Se": "Si at 2.16, Si at 2.54 Å", "atoms_with_most_spin": [{"atom": "Si104", "spin": 0.48, "from_the_added_atom_angstrom": 2.5, "bonds": "O at 1.67, O at 1.73, O at 1.75, Se at 2.54 Å"}, {"atom": "Se108", "spin": 0.24}, {"atom": "O48", "spin": 0.11, "from_the_added_atom_angstrom": 4.1, "bonds": "Si at 1.61, Si at 1.75 Å"}], "unpaired_electrons_tried_in_either_method": [1], "starts": {"HSE06": 1, "r²SCAN": 13}, "largest_force_ev_per_angstrom": 0.023, "relaxed_positions_of_atoms_that_moved_over_0.15_angstrom": {"O1": [7.1, 2.37, 7.1], "O4": [5.1, 6.71, 0.91], "O6": [5.72, 2.27, 0.23], "O7": [4.8, 1.11, 2.4], "O8": [9.1, 0.69, 6.61], "O10": [11.25, 1.51, 8.93], "O11": [4.15, 3.39, 3.27], "O12": [0.8, 2.14, 4.96], "O13": [9.91, 10.07, 6.54], "O17": [2.29, 1.17, 6.86], "O18": [3.51, 10.8, 6.03], "O19": [2.52, 3.67, 0.51], "O21": [8.01, 3.65, 0.02], "O22": [11.21, 9.74, 0.45], "O23": [7.91, 1.02, -0.01], "O24": [7.42, 6.68, 1.99], "O25": [7.34, 1.17, 4.78], "O29": [11.01, -0.03, 4.98], "O32": [10.4, 6.34, 10.14], "O33": [2.95, 7.92, 8.03], "O34": [9.76, 0.41, 10.77], "O35": [3.41, 1.22, 0.19], "O36": [9.09, 3.14, 5.62], "O39": [8.97, 4.52, 2.31], "O40": [5.28, 11.33, 0.42], "O41": [9.51, -0.43, 1.5], "O43": [3.01, 8.07, 0.36], "O44": [6.57, 4.51, 3.31], "O46": [6.06, 10.7, 5.71], "O47": [10.47, 4.62, 0.21], "O48": [4.37, 7.61, 10.05], "O49": [6.42, 2.2, 9.53], "O50": [0.52, 3.05, 7.46], "O54": [4.64, 3.09, 7.86], "O55": [3.7, 1.16, 4.7], "O56": [0.23, 8.59, 10.3], "O57": [9.83, 2.25, 1.26], "O59": [0.79, 1.72, 0.33], "O60": [11.16, 7.04, 1.15], "O61": [8.32, 10.68, 4.47], "O64": [1.36, 8.88, 2.25], "O65": [5.37, 0.5, 7.81], "O66": [4.97, 9.59, 7.93], "O67": [-0.49, 11.11, 10.16], "O69": [1.29, 11.37, 4.64], "O70": [10.74, 9.28, 2.69], "O71": [1.49, 6.6, 6.3], "Si73": [2.87, 0.18, 5.71], "Si79": [5.37, 10.33, 1.71], "Si81": [4.89, 1.01, 0.8], "Si82": [0.8, 10.13, 10.33], "Si83": [6.82, 11.3, 4.41], "Si85": [8.15, 1.87, 6.01], "Si86": [10.57, 10.61, 1.69], "Si88": [9.41, 0.86, 0.52], "Si89": [4.91, 10.8, 6.87], "Si91": [9.43, 11.21, 5.53], "Si94": [3.02, 6.97, 6.77], "Si96": [2.24, 2.12, 0.86], "Si98": [0.36, 0.61, 4.57], "Si102": [5.85, 2.01, 8.05], "Si103": [-0.64, 0.83, 10.73], "Si104": [3.82, 8.93, 9.03], "Si105": [3.7, 1.86, 3.27], "Si106": [3.58, 6.88, 11.23], "Se108": [2.08, 10.74, 8.69]}}], "notes_on_the_results": {"warnings": ["HSE06 often shares a hole between two O in silica, as at five of our six sites of Al there, where spin resonance finds it on one."]}}